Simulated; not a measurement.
{"formula": "Li2RhF6", "space_group": "P4_2/mnm", "property": "electronic permittivity and Born charges", "method": {"name": "HSE06 perturbation theory, with the ions held, on the structure from r²SCAN, in its magnetic order", "program": "dft", "known_error": "In our tests of HSE06 on 15 magnetic insulators, beside four in which it gave no value or didn't finish, the electronic permittivity was typically 6% from the measured one, and no crystal's mean error was much over 10%, except in two compounds of Eu, whose values were 20 and 51% too high, but no tested crystal had a moment on a 4d or 5d metal."}, "notes": ["The indices and the reflectance, at normal incidence, hold well below the gap and above the vibrations, and the polarisability is by Clausius and Mossotti's relation. A single permittivity is a mean over directions, and the single index and the reflectance follow from the mean electronic permittivity. The principal indices are listed lowest first, and the birefringence is their spread.", "Tensors have x along a and y in the plane of a and b, and a Born tensor is that of the atom at its site's listed position, with a row for each direction of the field. An element's sites are numbered in the structure's order.", "The remaining notes are on the crystal's structure and ground state.", "r²SCAN can choose the wrong magnetic order, or give one to a crystal that really has none."], "caution": "Some of these results are doubtful; see the notes after them.", "structure": {"cell": {"a": 4.609, "c": 9.041}, "sites": [["Li", "4e", 0, 0, 0.3335], ["Rh", "2a", 0, 0, 0], ["F", "4f", 0.2917, 0.2917, 0], ["F", "8j", 0.3042, 0.3042, 0.3401]], "relaxed_in": "r²SCAN", "starting_structure": "a measured one from the Crystallography Open Database"}, "values": {"electronic_permittivity": 2.58, "refractive_index": 1.6, "principal_refractive_indices": [1.593, 1.593, 1.628], "birefringence": 0.035, "reflectance_below_the_gap": 0.054, "electronic_polarisability_Å3_per_formula_unit": 7.89, "electronic_permittivity_tensor": [[2.54, 0, 0], [0, 2.54, 0], [0, 0, 2.65]], "born_charges_e": [{"site": "Li", "mean": 1.23, "tensor": [[1.21, 0.08, 0], [0.08, 1.21, 0], [0, 0, 1.25]]}, {"site": "Rh", "mean": 3.58, "tensor": [[3.53, 0.41, 0], [0.41, 3.53, 0], [0, 0, 3.68]]}, {"site": "F1", "mean": -1.03, "tensor": [[-1.3, -0.75, 0], [-0.75, -1.3, 0], [0, 0, -0.49]]}, {"site": "F2", "mean": -0.99, "tensor": [[-0.84, -0.29, -0.42], [-0.29, -0.84, -0.42], [-0.42, -0.42, -1.3]]}]}, "ground_state": {"method": "r²SCAN", "program": "dft", "energy_above_hull_meV_per_atom": 0, "magnetic_order": "ferromagnetic", "kind_of_order_is_decided_in_this_method": false}, "notes_on_the_results": {"notes": ["Where the gap without exact exchange is narrow or closed, as it is here, HSE06's electronic permittivity can be far off.", "The structure's stability wasn't tested in HSE06. In PBEsol+U a vibration at Γ is imaginary, at 81i cm⁻¹.", "The remaining notes are on the crystal's structure and ground state.", "The magnetic order is undecided, since the lowest states are too close to rank with confidence.", "The gap depends on the order: in r²SCAN and on the same k-points, another state, with opposed spins and no net moment, has a gap that is 0.16 eV wider.", "Without a U, the gap in r²SCAN of a compound with moments on an open d shell can be several times too narrow.", "The ground state leaves out spin–orbit coupling, which is strong on Rh, and can change or remove the moments, and with them the order and any gap."]}, "run_times": {"this_property": ["HSE06 single point (18 atoms, 75 k-points, spin-polarised): 30 s on 16 vCPUs (AMD EPYC).", "HSE06 DFPT permittivity and Born charges with their ground state (18 atoms, 75 k-points, further k-points of its own for the field's response, spin-polarised): 4.9 min on 32 vCPUs (AMD EPYC).", "Together these used 2.8 vCPU-hours."]}}